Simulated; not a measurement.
{"material": "amorphous Si₆₃B₁₉P₁₀La₈ oxide", "nominal_atomic_percent": {"B": 6.52, "La": 2.74, "O": 65.69, "P": 3.43, "Si": 21.61}, "how_its_cells_were_made": "The learned potential PET-MAD-S 1.6 cooled 6 melts of about 98 atoms (starting temperature 4000 to 4400 K) at 110 to 120 K/ps, with its pressure corrected to DFT's, to 45% of their starting temperature, and then to 300 K in a few ps. VASP, in r²SCAN+rVV10 without spin, then relaxed each glass's atoms and volume at 0 K. Springs kept the hot anions from pairing. So fast a quench leaves more disorder than a real glass has, and the composition may really crystallise or unmix.", "caution": "Some of these results are doubtful; see the notes after them.", "cell": "Number 6 of 6. One cell's values scatter about the glass's.", "atoms_in_the_cell": {"B": 6, "La": 3, "O": 63, "P": 3, "Si": 21}, "structure": {"method": "A learned potential's quench, last relaxed in r²SCAN+rVV10 by our DFT code.", "cubic_cell_side_angstrom": 10.955, "positions_angstrom": {"B": [[1.8, 6.3, 2.38], [4.94, 2.16, 10.41], [1.83, 0.51, 1.68], [9.74, 0.55, 6.97], [8.26, 4.26, 10.02], [5.99, 9.27, 2.01]], "La": [[2.74, 6.26, 10.02], [9.84, 5.96, 1.61], [10.57, 2.16, 0.12]], "O": [[1.56, 9.9, 6.1], [2.64, 10.94, 0.51], [6.77, 9.2, 0.9], [7.67, 8.89, 7.1], [5.91, 10.76, 7.62], [1.39, 6.1, 1.11], [3.9, 2.9, 10.1], [10.91, 3.64, 4.67], [8.11, 3.43, 4.44], [5.63, 8.33, 8.62], [10.87, 0.48, 7.99], [1.67, 2.06, 1.33], [0.54, 10.87, 1.82], [2.04, 4.96, 5.68], [9.18, 2.66, 2.25], [9.01, 10.57, 3.07], [1.5, 2.0, 5.91], [6.4, 9.94, 3.13], [10.96, 1.1, 4.0], [2.68, 0.69, 2.84], [2.94, 1.66, 8.02], [9.26, 4.19, 10.95], [3.86, 9.2, 7.0], [7.46, 6.43, 7.96], [8.99, 5.78, 3.63], [7.99, 8.37, 9.69], [6.86, 3.62, 2.3], [4.95, 6.12, 9.89], [2.29, 3.45, 3.52], [7.14, 6.61, 0.54], [3.87, 3.05, 6.05], [6.9, 5.64, 5.22], [3.37, 9.13, 4.34], [7.2, 1.45, 3.31], [2.96, 4.33, 8.13], [9.22, 8.0, 1.05], [8.47, 0.43, 7.64], [4.3, 2.73, 2.13], [0.14, 9.32, 3.98], [3.65, 0.46, 5.69], [5.92, 1.51, 10.75], [1.63, 10.32, 9.26], [10.89, 7.88, 6.28], [9.84, 1.82, 6.31], [8.63, 4.22, 8.69], [0.97, 5.7, 3.36], [2.66, 8.52, 10.73], [2.87, 7.03, 2.77], [4.5, 5.59, 6.26], [1.27, 3.08, 9.72], [10.34, 10.86, 10.34], [9.13, 5.09, 6.27], [1.61, 7.17, 8.31], [4.03, 10.26, 9.5], [4.77, 8.64, 2.06], [4.92, 4.62, 3.84], [9.94, 10.37, 6.06], [10.61, 8.97, 8.66], [10.05, 6.43, 8.34], [5.09, 5.07, 1.22], [7.33, 10.79, 5.32], [6.93, 4.35, 10.34], [5.08, 7.2, 4.23]], "P": [[0.05, 10.39, 9.09], [7.93, 2.78, 3.05], [2.75, 9.94, 10.32]], "Si": [[5.26, 4.0, 2.4], [6.02, 5.57, 10.91], [0.12, 9.35, 5.61], [4.86, 9.66, 8.17], [2.67, 2.93, 8.99], [8.81, 5.54, 7.78], [3.35, 4.51, 6.54], [7.19, 7.98, 8.34], [0.15, 7.56, 7.86], [5.36, 5.78, 4.89], [7.81, 8.12, 0.32], [0.03, 2.11, 5.25], [3.12, 9.88, 5.74], [1.31, 4.45, 4.34], [7.56, 10.85, 3.74], [2.99, 1.73, 6.39], [4.0, 8.03, 3.35], [7.37, 10.49, 6.91], [10.63, 10.68, 3.2], [8.35, 5.04, 4.86], [2.79, 2.29, 2.53]]}}, "density": {"method": "The volume that VASP's r²SCAN+rVV10 gave after the learned potential's quench.", "known_error": "It was 4% from the measured density (root mean square) in 45 oxide glasses and dense films.", "g_per_cm3": 2.74}, "thermal_conductivity": {"method": "Calculated by the harmonic theory of Allen and Feldman, in r²SCAN+rVV10 without spin, by our plane-wave PAW DFT code. That relaxed the cell's atoms again at its volume, to 0.003 eV/Å, and found its force constants by perturbation theory, at 500 eV and Γ. They were interpolated to 4×4×4 wavevectors, with the long-ranged forces of the Born charges. A mode's diffusivity sums its couplings to the others by the heat flux, and we gave that sum's delta function a Gaussian's standard deviation of 1.6 meV, which is four spacings of the lower half of the modes. The modes have Bose–Einstein statistics, and the structure is frozen at every temperature. Anharmonicity, the long free paths of sound waves, any electrons' heat and a film's interfaces are left out.", "known_error": "It usually reads low, and it failed its check on films. For about 55 bulk oxide glasses at room temperature, it gave a median 0.8 of the measured value, and 0.65 to 1.1 for eight in ten. About a quarter of those were measured as diffusivities, which we multiplied by our own heat capacities. For 19 oxide and nitride films the median was 0.8 too, but that range was 0.5 to 1.6, and it predicted the changes between one laboratory's films no better than assuming none. In–Zn and In–Ga–Zn oxides read 0.45 to 0.75, and no oxide of Hf or Zr could be checked. Other temperatures are nearly unchecked, and the cold values can be much lower still, as Si₃N₄'s was at 100 K.", "at_300_k_w_per_m_k": 0.694, "along_x_y_and_z_at_300_k_w_per_m_k": [0.748, 0.59, 0.743], "by_temperature_w_per_m_k": {"100 K": 0.365, "150 K": 0.49, "200 K": 0.578, "250 K": 0.643, "300 K": 0.694, "400 K": 0.767, "500 K": 0.815, "600 K": 0.847}}, "dielectric_response": {"method": "Perturbation theory in r²SCAN+rVV10 by our DFT code, on a shifted 2×2×2 mesh, with the ions' part from the harmonic modes at Γ. One soft mode can dominate that part in a cell.", "known_error": "These weren't themselves checked against measurements. In 356 oxide cells both constants were a median 2% above those of a method in VASP, whose static constant erred by about 25% against measured oxides. That one was 1.6 to 1.8 times too high for five of nine films with much La or Zr, and only 0.4 to 0.6 of the four highest measured constants, those of Nb₂O₅, SrTa₂O₆, LaLuO₃ and a bismuth borate.", "electronic_dielectric_constant": 2.4, "static_dielectric_constant": 5.26, "mean_born_charges_e": {"B": 2.19, "La": 3.84, "O": -1.66, "P": 3.66, "Si": 3.28}}, "notes_on_the_results": {"caution": ["In this cell, as last relaxed in r²SCAN+rVV10 by our DFT code, boron has only two neighbours within 2 Å at 1 of 6 sites. The learned potential's fast quench often leaves such atoms, which a real glass needn't have. In r²SCAN+rVV10, cells with them typically have a harmonic mode at 1,800 to 2,100 cm⁻¹, which cells without them lack."]}, "run_times": ["r²SCAN+rVV10 relaxation, perturbation theory with a field and Allen–Feldman sums in our DFT code (96 atoms): 366 s on 16 vCPUs (AMD EPYC)."]}